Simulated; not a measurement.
{"step": "Si2Cl6* → 2 SiCl3*", "covered_by": "F*, 8 in the cell, or 5.1 a nm²", "face": "PtSi(011)", "about": "Part of a network of reactions for the thermal atomic layer deposition of PtSi on itself. The slab was cut from the crystal at rev-vdW-DF2's lattice (a = 5.657, b = 3.626, c = 5.967 Å), and is 8.2 Å thick, with its lowest 50% of atoms held and Si outermost. In rev-vdW-DF2 it had the lowest surface energy of 37 endings of 9 low-index faces that aren't polar, each in its smallest cell, at chemical potentials midway between those of the film's equilibria with its two neighbouring solids. In rev-vdW-DF2's tests of this slab with Cl, CO and an adatom, a finer k-mesh than the energies' moved an energy of adsorption by up to 0.02 eV (1.4%), and more held layers by 0.11 eV (9.7%), where the percentages are of those energies' mean size.", "method": "Plane-wave PAW DFT in our DFT code. rev-vdW-DF2 made the structures and vibrations, from starts that learned potentials proposed, and r²SCAN+rVV10, optB88-vdW and RPBE are single points on those structures. optB88-vdW is close kin to rev-vdW-DF2, so their agreement shows little. RPBE has no dispersion, so it binds large fragments too weakly, to the slab and to each other. A star marks what is adsorbed. Energies are electronic, with no zero-point energy unless they say so. PET-MAD ran with D3 dispersion. The slab is Pt48Si48, with its lowest 48 atoms held, in a cell of 1.58 nm² by 27.5 Å, with a dipole correction. Its k-mesh is 2×2 shifted for structures and 2×2 shifted for energies, which are extrapolated from a Gaussian smearing of 0.2 eV. Each energy had a search for lower electronic states. rev-vdW-DF2's also tested for a magnet, and the other methods have spin only where it found one. In a bond or a structure the slab's atoms are marked (s) and the layer's (l), and z is from the slab's highest atom under the layer alone. Atoms count as bonded within 1.22 times the sum of their covalent radii plus 0.1 Å, and hollows of different stacking aren't told apart. Wavenumbers are with the slab held still, so by the reduced mass the stretch of a bond to one of its atoms is too low, by up to about half where that atom is much the lighter. The layer is held still too, so the stretch of a heavy atom's bond to one of its light atoms can be several times too low. The layer's copies are spectators, and whatever the equation names is added to them. Every structure has that same count, which stay whole on the slab but are arranged anew, and its energy is taken against the layer alone, as its own search arranged it, which needn't be the lowest way. What is added can squeeze the spectators into the rest of a small cell, which can cost more than on a wide face at this coverage. Only a metal atom that is added, bare or in a complex, may bond to spectators, and not if one of its ligands is their like. Any other bond to one counts as another species, and so as another step. Whether such a layer would form, or last at a process's temperature, isn't tested here. Each reactant and product is at its lowest found, in a cell of its own with the whole layer. But Si2Cl6* was sought by landing the free molecule, so a lower form may lie behind a barrier. A path may pass through such a form, and the values still count from the given one.", "the_layer_alone_in_rev-vdW-DF2": {"copies_by_their_bonds": {"F to 1 Si": 8}}, "search": "The learned potential PET-MAD began 36 scans and 80 guesses with the bonds half made, and refined the lowest.", "known_errors": ["Against 15 barriers of small molecules on Ru, Rh, Ir and NiAl, derived from measurements (three are those of functionals that match molecular beams, one of them RPBE), the mean absolute error was 0.41 eV (46% of the mean size) in rev-vdW-DF2, 0.50 (55%) in r²SCAN+rVV10, 0.35 (39%) in optB88-vdW and 0.16 (18%) in RPBE. On average rev-vdW-DF2 put the 7 from the gas 0.56 eV (77%) too low, the 5 splittings on the surface 0.29 eV (31%) too low and the 3 recombinations 0.28 eV (22%) too high. In rev-vdW-DF2, 29 differences between them of over 0.2 eV (0.87 on average) were 58% off, and 86% had the right sign. So rev-vdW-DF2 missed our pass mark (0.2 eV and 25%, with differences under 50% off and 85% right in sign). RPBE met it. Trends between faces are barely tested. No measured case had a halogen, a precursor or a large ligand, or was on Mo or a silicide.", "That check is of clean faces. Among spectators only two values were checked, water's binding among O on Ru and CO's barrier to burning among O on Rh (with 0.44 of a layer, against the measured 0.5), and the mean absolute error was 0.18 eV (20% of the mean size) in rev-vdW-DF2, 0.33 (37%) in r²SCAN+rVV10, 0.18 (21%) in optB88-vdW and 0.27 (30%) in RPBE. These are too few for a pass.", "A lower arrangement may exist. A fragment that is no step's reactant has seldom had such a start.", "Of 161 random states and tops on covered faces, a search twice as long from another seed found one lower by over 0.1 eV for 29 (18%), by 1.12 eV at most, and only a higher one for 25. It found one for 1 of the 2 that had none.", "In 14 random cases with no spin in the narrower cells, VASP's r²SCAN+rVV10 gave the saddles' heights over their two ends within 0.008 eV of this program's on average (1.0% of their mean size), and 0.04 eV at worst."], "outcome": "Its barrier is unknown, which doesn't show that the step is slow. The search with the potential found no path from these reactants to these products. That may mean that the layer leaves it no room or reacts with it, or only that the search failed.", "run_times": ["a search for a fragment's layers with the learned potential PET-MAD (120 atoms): 4,439 s on 16 vCPUs (AMD EPYC).", "anneals by molecular dynamics, and relaxations with a learned potential, and not DFT (104 atoms): 102 s on one shared H100.", "relaxations with a learned potential, and not DFT (104 atoms): 1 s on one shared H100.", "rev-vdW-DF2 relaxation of a slab in our DFT code, 2 runs (104 atoms): 104 to 128 s each on 16 vCPUs (AMD EPYC).", "rev-vdW-DF2 single point on a slab in our DFT code, with a search for lower electronic states (104 atoms): 448 s on 16 vCPUs (AMD EPYC).", "a search for a fragment's poses with the learned potential PET-MAD (104 atoms): 710 s on 16 vCPUs (AMD EPYC).", "a search for a step's saddles with the learned potential PET-MAD, 2 runs (104 to 112 atoms): 2,795 to 4,074 s each on 16 vCPUs (Intel Xeon).", "a search for a fragment's poses among spectators with the learned potential PET-MAD (112 atoms): 376 s on 16 vCPUs (AMD EPYC)."]}